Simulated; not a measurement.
{"formula": "LuIr2", "space_group": "Fd-3m", "property": "relaxed structure and ground state", "method": {"name": "r²SCAN+D3", "program": "dft", "in_general": "The crystal is relaxed with density functional theory in a plane-wave PAW code, using r²SCAN+D3, with spin. That is r²SCAN, a meta-GGA functional, with the D3(BJ) correction for dispersion forces. DFT starts from a learned potential's guess (PET-MAD or PET-OMat) where that lies near the starting structure, and from the starting structure too where the guess goes far. A few collinear magnetic orders are tried wherever a moment survives, and the relaxation keeps the starting symmetry unless such an order lowers it. All this is at 0 K, for perfectly ordered crystals, without zero-point energy, spin–orbit coupling or a Hubbard U. D3 adds an attraction between pairs of atoms, whose strength goes by their elements and their numbers of neighbours. It is used with Becke–Johnson damping and without its three-body term. D4 has one, but its pair terms differ too, since they depend on charges and have other fitted numbers. In the binding between layers, chains or molecules, that difference outweighed the triples in about half of 38 crystals that we compared. For some elements the pairs' strength can change abruptly with the number of neighbours, which put steps of up to 75 meV per atom in the energies of their measured crystals as we scaled the cells. Such steps turned up with Cr, Mn, Fe, Co, Ni, Ge, Mo, Tc, Ru, Pd, In, Sn, W, Re, Tl and Pb, though seldom with some of them."}, "structure": {"origin_choice": 2, "cell": {"a": 7.434}, "sites": [["Lu", "8a", 0.125, 0.125, 0.125], ["Ir", "16d", 0.5, 0.5, 0.5]], "relaxed_in": "r²SCAN+D3", "starting_structure": "a measured one from the Crystallography Open Database", "before_relaxation": {"space_group": "Fd-3m", "origin_choice": 2, "cell": {"a": 7.453}, "sites": [["Lu", "8a", 0.125, 0.125, 0.125], ["Ir", "16d", 0.5, 0.5, 0.5]]}}, "values": {"volume_Å3_per_atom": 17.12, "density_g_per_cm3": 18.09, "formation_energy_eV_per_atom": -0.871, "band_gap_eV": 0.0, "magnetic_order": "none"}, "measured": ["Measured at an unlisted temperature: a = 7.453 Å (Takano et al., Solid State Communications 61, 611, 1987; COD 1522985). The relaxed volume is 0.8% smaller."], "notes_on_the_results": {"notes": ["Relaxed LuIr₂: space group Fd-3m, 6 atoms in the primitive cell, 17.12 Å³ per atom, 18.09 g/cm³", "Neighbours: Lu has 12 Ir at 3.08 Å and 4 Lu at 3.22 Å. Ir has 6 Ir at 2.63 Å and 6 Lu at 3.08 Å [icosahedron].", "Formation energy: −0.871 eV per atom, from hcp Lu (space group P6_3/mmc, ferromagnetic in r²SCAN+D3, unlike the real metal; the moments lower it by about 25 meV per atom) and fcc Ir (space group Fm-3m).", "Magnetism: no moments. No lower state came from starting with parallel spins.", "Band gap (r²SCAN+D3): none, so it is a metal. The density of states at the Fermi level, averaged over about 0.1 eV, is 0.55 per eV per atom."]}, "run_times": {"this_calculation": ["r²SCAN+D3 single point, 5 runs (6 atoms): from 3 s (7×7×7 k-mesh, light settings) to 5 s (1,024 k-points) on 4 vCPUs (AMD EPYC), summing to 20 s.", "r²SCAN+D3 relaxation (6 atoms, 7×7×7 k-mesh, 5 steps): 5 s on 4 vCPUs (AMD EPYC).", "r²SCAN+D3 single point with band energies (6 atoms, 432 k-points, bands at 83 k-points): 6 s on 4 vCPUs (AMD EPYC).", "s-dftd3, D3 dispersion energies at several volumes (6 atoms): 1 s on 4 vCPUs (AMD EPYC).", "Together these used 2.1 vCPU-minutes."]}}